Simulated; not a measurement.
{"formula": "Ba2InGe", "space_group": "P2_1/m", "property": "relaxed structure and formation energy", "method": {"name": "r²SCAN", "program": "dft", "known_error": "On alloys and other crystals with few anions or none in our tests, it missed measured formation enthalpies by 0.05 eV per atom and volumes by 1.5% on average. Its competing phases and elements may have used any of our builds. Put on one zero, their energies agreed within 0.13 meV per atom in nine of ten, but about one magnetic run in fifty ended in another state."}, "notes": ["A learned potential took the relaxation's first steps, and DFT finished it. No distortion of lower symmetry was looked for, except any that an order of spins or orbitals brings, so the crystal may be unstable against one.", "The hull is built from a list of measured and predicted phases of these elements, in the same method. Most of those were relaxed by a learned potential and then loosely by DFT, which in a few left the potential's cell as it was.", "A label such as Ba1 counts that element's sites, in the structure's order.", "The formation energy is relative to bcc Ba, tetragonal In and diamond Ge.", "Our list of phases has no other structure of this formula, so none was compared.", "r²SCAN can choose the wrong magnetic order, or give one to a crystal that really has none."], "caution": "Some of these results are doubtful; see the notes after them.", "structure": {"cell": {"a": 6.889, "b": 4.576, "c": 9.978, "beta": 107.75}, "sites": [["Ba", "2e", 0.1944, 0.25, 0.4229], ["Ba", "2e", 0.7186, 0.25, 0.9378], ["In", "2e", 0.6469, 0.25, 0.2819], ["Ge", "2e", 0.1522, 0.25, 0.7849]], "relaxed_in": "r²SCAN", "before_relaxation": {"source": "a calculated one from the Alexandria database", "space_group": "P2_1/m", "cell": {"a": 6.946, "b": 4.605, "c": 10.034, "beta": 108.29}, "sites": [["Ba", "2e", 0.197, 0.25, 0.422], ["Ba", "2e", 0.7199, 0.25, 0.9386], ["In", "2e", 0.6463, 0.25, 0.2814], ["Ge", "2e", 0.1525, 0.25, 0.7835]]}}, "values": {"formation_energy_eV_per_atom": -0.644, "energy_above_hull_meV_per_atom": 22, "cohesive_energy_eV_per_atom": 3.23, "band_gap_eV": 0.19, "gap_is_direct": false, "least_direct_gap_eV": 0.33, "density_g_per_cm3": 5.12, "volume_Å3_per_atom": 37.45, "magnetic_order": "antiferromagnetic", "kind_of_order_is_decided_in_this_method": true, "net_moment_μB_per_formula_unit": 0.0, "dimensions_of_bonding": 3, "is_polar": false, "nearest_neighbours_Å": {"In–Ge": 2.86, "Ba–Ge": 3.49}, "neighbours": {"Ba1": "3 Ge (2 at 3.50 and 1 at 3.71 Å), 4 In (1 at 3.60, 2 at 3.63 and 1 at 3.79 Å) and 8 Ba at 4.16 to 4.62 Å", "Ba2": "4 Ge (2 at 3.49, 1 at 3.73 and 1 at 3.75 Å), 3 In at 3.61 Å and 8 Ba at 4.26 to 4.58 Å", "In": "2 Ge at 2.86 Å (106° apart) and 7 Ba at 3.60 to 3.79 Å", "Ge": "2 In at 2.86 Å (106° apart) and 7 Ba at 3.49 to 3.75 Å"}, "lowest_mixture_of_other_formulas": [{"formula": "Ba2Ge", "space_group": "Pnma", "share_of_atoms": 0.375, "formation_energy_eV_per_atom": -0.64, "structure_is_from": "the Materials Project"}, {"formula": "BaIn2", "space_group": "Imma", "share_of_atoms": 0.375, "formation_energy_eV_per_atom": -0.655, "structure_is_from": "the Materials Project"}, {"formula": "BaGe", "space_group": "Cmcm", "share_of_atoms": 0.25, "formation_energy_eV_per_atom": -0.719, "structure_is_from": "the Materials Project"}], "energy_above_that_mixture_meV_per_atom": 22}, "notes_on_the_results": {"notes": ["The relaxed crystal is itself among the listed phases, one from Alexandria.", "The band gap is indirect, from a point near k = (0.17, 0, −0.52) to the zone-boundary point k = (0, 0.5, 0). The least direct gap lies at a point near k = (0.15, 0, −0.49). Here k is in the reciprocal axes of the conventional cell.", "In r²SCAN, a gap as narrow as this crystal's is often half the real one, or less."]}, "run_times": {"relaxation_and_ground_state": ["The learned potential PET-MAD, first guess at the structure, which DFT may not use (8 atoms): 9 s on 4 vCPUs (AMD EPYC).", "r²SCAN single point, 2 runs (8 atoms): 12 s (120 k-points, light settings) and 14 s (36 k-points, spin-polarised) on 4 vCPUs (AMD EPYC).", "r²SCAN single point, 9 runs (spin-polarised, light settings): from 8 s (8 atoms, 120 k-points) to 15 s (16 atoms, 60 k-points) on 16 vCPUs (AMD EPYC), summing to 1.7 min.", "r²SCAN relaxation, 5 runs (8 atoms): from 16 s (140 k-points, 6 steps) to 51 s (288 k-points, spin-polarised, 5 steps) on 16 vCPUs (AMD EPYC), summing to 2.6 min.", "r²SCAN single point with band energies, 3 runs (8 atoms, 140 k-points, spin-polarised): from 16 s (bands at 30 k-points) to 34 s (bands at 150 k-points) on 16 vCPUs (AMD EPYC), summing to 74 s.", "Together these used 92 vCPU-minutes."]}}